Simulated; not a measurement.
{"formula": "CuNiI4", "space_group": "C2", "property": "band gap", "method": {"name": "HSE06, without phonons or spin–orbit coupling", "program": "dft", "known_error": "In our tests on 44 magnetic insulators of 3d metals, HSE06 missed the measured gap, mostly an edge of absorption, by 0.7 eV on average, and was usually too wide."}, "notes": ["Whether the gap is direct is judged in the zone of the magnetic cell, which is twice as large as the crystal's primitive cell and folds its bands.", "Spin–orbit coupling, which is left out, may narrow this gap.", "In our tests on 207 iodides, it took 0.2 eV off the gap in the median, and up to 0.5.", "HSE06 can hold up moments and open a false gap in a compound that is really a metal, as many with one d electron or a mixed valence are.", "HSE06 with spin–orbit coupling isn't set up here for magnets.", "The remaining notes are on the crystal's structure and ground state.", "r²SCAN binds monovalent Cu in halides too weakly against divalent Cu and the metal, by 0.3 to 0.5 eV for each Cu atom in our tests against measurement. So it makes the real CuCl, CuBr and CuI unstable, and halides with less Cu too stable.", "The ground state's two gaps alone don't show whether spin–orbit coupling has inverted the bands.", "r²SCAN+U+rVV10 can choose the wrong magnetic order, or give one to a crystal that really has none.", "With a U, an order of the d orbitals can distort a crystal far more than it really does."], "caution": "The crystal's structure or ground state is in some doubt; see the notes after the results.", "values": {"band_gap_eV": 1.01, "gap_type": "indirect", "least_direct_gap_eV": 1.13, "band_gap_with_spin_orbit_eV": null, "sizes_of_the_largest_moments_within_atomic_spheres_μB": {"Ni": 1.57, "Cu": 0.42, "I": 0.12}}, "structure": {"cell": {"a": 9.218, "b": 8.706, "c": 6.788, "beta": 131.17}, "sites": [["Cu", "2a", 0, 0, 0], ["Ni", "2b", 0, 0.2716, 0.5], ["I", "4c", 0.2176, 0.1002, 0.4715], ["I", "4c", 0.2432, 0.3615, 0.9791]], "relaxed_in": "r²SCAN+U+rVV10 (U = 2.4 eV on Ni)", "starting_structure": "a calculated one from the Alexandria database"}, "ground_state": {"method": "r²SCAN+U+rVV10", "program": "dft", "energy_above_hull_meV_per_atom": 112, "band_gap_eV": 0.29, "band_gap_with_spin_orbit_eV": 0.09, "magnetic_order": "antiferromagnetic", "kind_of_order_is_decided_in_this_method": false}, "notes_on_the_results": {"notes": ["The remaining notes are on the crystal's structure and ground state.", "The crystal's relaxation began in space group I-4 with 6 atoms in the primitive cell, and didn't keep that symmetry.", "The magnetic order is undecided, since the orders that were compared may have ended in different structures or states."]}, "run_times": {"this_property": ["HSE06 single point with band energies, 2 runs (12 atoms, 24 k-points, spin-polarised): 2.5 min (bands at 7 k-points) and 3.5 min (bands at 8 k-points) on 16 vCPUs (Intel Xeon)."]}}